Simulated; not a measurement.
{"formula": "Fe14CoAl", "space_group": "Cmmm", "property": "magnetocrystalline anisotropy and orbital moments", "method": {"name": "r²SCAN with spin–orbit coupling, in the projected form, by second variation, summed by tetrahedra, without the spins' canting", "program": "dft", "known_error": "On 20 ferromagnetic metals in our tests, given their measured structures and orders, it had the measured easy direction for 16 and the anisotropy constant within a factor of two for 10, but another order can reverse its sign. r²SCAN has no unique form for spins that can tilt. On 60 random magnets with small cells, in the DFT code but with smearing, older PAW data and coarser k-meshes, the spin–orbit part in its multicollinear form, which we trust less, differed from the projected form's by a median of 21%, and had the other sign for 6."}, "notes": ["The anisotropy field is 2K/M, the magnetic hardness is √(K/μ₀M²), and the bound on the energy product is for a coercivity as large as that field.", "The anisotropy is for 0 K, and includes the dipolar energy. We haven't tested the orbital moments against measurements.", "An element's sites are numbered as they come in the structure.", "The remaining notes are on the crystal's structure and ground state.", "r²SCAN puts the magnetic metals Cr, Fe and Co too low in energy beside many of their compounds, so one that has been made can seem unstable, most of all where that element is among its competing phases.", "r²SCAN can give a metal moments that are too large, or that the real one lacks, and can choose the wrong order."], "structure": {"cell": {"a": 5.775, "b": 8.08, "c": 8.069}, "sites": [["Fe", "2a", 0, 0, 0], ["Fe", "2b", 0.5, 0, 0], ["Fe", "4e", 0.25, 0.25, 0], ["Fe", "4f", 0.25, 0.25, 0.5], ["Fe", "8n", 0, 0.2452, 0.2513], ["Fe", "8o", 0.2583, 0, 0.2485], ["Co", "2c", 0.5, 0, 0.5], ["Al", "2d", 0, 0, 0.5]], "relaxed_in": "r²SCAN", "starting_structure": "a calculated one from the Alexandria database"}, "values": {"anisotropy_constant_MJ_per_m3": 0.44, "anisotropy_energy_meV_per_magnetic_atom": 0.034, "easy_axis": "c", "hard_axis": "b", "direction_is_clear_of_the_k_point_error": true, "anisotropy_field_T": 0.46, "magnetic_hardness_parameter": 0.31, "bound_on_the_energy_product_kJ_per_m3": 703, "spin_magnetisation_T": 2.37, "orbital_moments_μB": {"spins along c": {"Fe1": 0.049, "Fe2": 0.046, "Fe3": 0.049, "Fe4": 0.049, "Fe5": 0.049, "Fe6": 0.05, "Co": 0.07, "Al": -0.002}, "spins along a": {"Fe1": 0.048, "Fe2": 0.048, "Fe3": 0.046, "Fe4": 0.052, "Fe5": 0.047, "Fe6": 0.049, "Co": 0.071, "Al": -0.002}}}, "ground_state": {"method": "r²SCAN", "program": "dft", "energy_above_hull_meV_per_atom": 11, "magnetic_order": "ferromagnetic"}, "notes_on_the_results": {"notes": ["Spin–orbit coupling is added to the collinear state by second variation. In r²SCAN the spin moments within atomic spheres are Fe1 2.83, Fe2 2.69, Fe3 2.79, Fe4 2.75, Fe5 2.74, Fe6 2.78, Co 1.96, Al −0.14 μB. The magnetic atoms are taken to be those of Fe1, Fe2, Fe3, Fe4, Fe5, Fe6 and Co.", "The easiest direction is c. Spins along a cost 0.0342 meV per magnetic atom more, and along b, the hardest, 0.0366. The barrier between the first two is K = 0.44 MJ/m³, to within about 0.02 from the k-points and how they are summed.", "In meV per magnetic atom, the energy along a less that along c is made of +0.0329 from spin–orbit coupling in second variation with smearing, +0.0036 from removing the smearing and −0.0024 from the dipolar fields between the atoms (without a sample's shape). Half the change in each element's spin–orbit energy is Fe +0.0411, Co −0.0087, Al +0.0000. That splits what two elements cause together equally between them, and would add up to the first part if second order were exact.", "Orbital moments are means over a site's atoms, projected on orthogonalised (Löwdin) atomic orbitals, in second variation, and positive where parallel to the atom's spin.", "The dipolar part is summed over the spin density of the run without spin–orbit coupling. It leaves out each atom's field on itself, taking an atom to be all the points that lie nearest to it. With touching spheres as the atoms, it would be −0.0022 meV per magnetic atom, in place of −0.0024.", "In its projected form, r²SCAN sees the spin density only along the direction that is being tested, so a tilt of the spins away from that direction has no exchange field. Symmetry lets the spins cant when they lie along some of these directions. The projected form leaves out the energy of that canting, which can exceed the whole anisotropy, and reverse its sign.", "The finest k-mesh has 2,048 points. The directions' energies are summed on it by tetrahedra, which have no smearing but converge more slowly with the k-mesh. The density, the spin and orbital moments and the elements' shares have a Gaussian smearing of 0.1 eV. The PAW data and the cutoff, of 561 eV, are the defaults of the DFT code."]}, "run_times": {"this_property": ["r²SCAN single point (16 atoms, 256 k-points, spin-polarised): 31 s on 8 vCPUs (Intel Xeon).", "NumPy and SciPy, dipolar sum over the spin density: 5 s on 8 vCPUs (Intel Xeon).", "r²SCAN single point with force-theorem magnetic anisotropy, continued from the converged state (16 atoms, 256 k-points, 2,048-point k-mesh for the non-self-consistent bands, spin-polarised): 6.5 min on 8 vCPUs (Intel Xeon).", "Together these used 57 vCPU-minutes."]}}